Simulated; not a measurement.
{"formula": "SnO2", "space_group": "Pa-3", "property": "Bader charges", "method": {"name": "r²SCAN, with Bader's analysis of the density", "program": "our DFT code", "known_error": "In our tests on over 100 crystals, our DFT code's and VASP's mean charges of an element differed by 0.01 e in the median, and by about 0.3 e at most, in perchlorates, where our DFT code's match a calculation with all the electrons."}, "notes": ["A Bader charge is not an oxidation state: in a salt it's usually smaller, and in an alloy it also counts how the atoms share the space.", "Our own script averages the atoms' charges, and gives any maximum of the density on a bond between two like atoms of a non-metal or metalloid to those atoms.", "The values leave out spin–orbit coupling.", "The remaining notes are on the crystal's structure and ground state.", "The gap of an oxide of Zn, Cd, In or tetravalent Sn in r²SCAN is often half the real one."], "values": {"mean_charges_e": {"Sn": 2.6, "O": -1.3}, "mean_basin_volumes_Å3": {"Sn": 9.9, "O": 11.7}}, "structure": {"cell": {"a": 5.101}, "sites": [["Sn", "4a", 0, 0, 0], ["O", "8c", 0.3397, 0.3397, 0.3397]], "relaxed_in": "r²SCAN", "starting_structure": "a calculated one from the Materials Project"}, "ground_state": {"method": "r²SCAN", "program": "our DFT code", "energy_above_hull_meV_per_atom": 99, "magnetic_order": "none"}, "notes_on_the_results": {"notes": ["The remaining notes are on the crystal's structure and ground state.", "The crystal lies 99 meV per atom above another structure of this formula, one from the Materials Project in space group P4_2/mnm."]}, "run_times": {"this_property": ["Our DFT code, r²SCAN single point with Bader charges (12 atoms, 250 k-points): 8 s on 4 vCPUs (AMD EPYC)."]}}